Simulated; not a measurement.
{"formula": "AmScSb", "space_group": "P4/nmm", "property": "Bader charges", "method": {"name": "r²SCAN+rVV10, with Bader's analysis of the density", "program": "our DFT code", "known_error": "In our tests on over 100 crystals, our DFT code's and VASP's mean charges of an element differed by 0.01 e in the median, and by about 0.3 e at most, in perchlorates, where our DFT code's match a calculation with all the electrons."}, "notes": ["A Bader charge is not an oxidation state: in a salt it's usually smaller, and in an alloy it also counts how the atoms share the space.", "Our own script averages the atoms' charges, and gives any maximum of the density on a bond between two like atoms of a non-metal or metalloid to those atoms.", "Electrons between the atoms, as in an electride, count as an atom's unless the density has a maximum there.", "The values leave out spin–orbit coupling.", "The remaining notes are on the crystal's structure and ground state.", "Nearly all the compounds of Am from which the hull is built are copies of like elements' compounds, so a missing competing phase is likelier than usual.", "A partly filled 5f shell has several states in r²SCAN, and a calculation can end in one that is up to 0.1 eV per atom above the lowest, with another gap and another ranking of the magnetic orders. In our tests, r²SCAN's volumes for metals with moments on americium ran from 4 to 15% too large. In our tests against measurement, r²SCAN bound trivalent americium too weakly, by about 0.8 eV for each Am atom, and tetravalent by 0.4. So it can make americium divalent where it really isn't.", "The ground state's moments on americium are the spins alone, without the orbital moments that spin–orbit coupling brings. In trivalent americium, the usual kind, the orbital moment cancels the spin, so americium may really have no moment.", "DFT can miss strong correlation in the 5f bands of americium, so the real states at the Fermi level may be quite different.", "r²SCAN+rVV10 can give a metal moments that are too large, or that the real one lacks, and can choose the wrong order."], "caution": "The crystal's structure or ground state is in some doubt; see the notes after the results.", "values": {"mean_charges_e": {"Am": 0.91, "Sc": 1.12, "Sb": -2.03}, "mean_basin_volumes_Å3": {"Am": 27.2, "Sc": 15.2, "Sb": 39.7}}, "structure": {"origin_choice": 2, "cell": {"a": 4.487, "c": 8.161}, "sites": [["Am", "2c", 0.25, 0.25, 0.356], ["Sc", "2a", 0.75, 0.25, 0], ["Sb", "2c", 0.25, 0.25, 0.7555]], "relaxed_in": "r²SCAN+rVV10", "starting_structure": "a guess, made by putting other elements into another crystal's structure, with its cell estimated from like compounds, by learned potentials and a fit to DFT's volumes"}, "ground_state": {"method": "r²SCAN+rVV10", "program": "our DFT code", "energy_above_hull_meV_per_atom": 12, "magnetic_order": "ferromagnetic"}, "notes_on_the_results": {"notes": ["The remaining notes are on the crystal's structure and ground state.", "The crystal lies 12 meV per atom above another structure of this formula, one built by analogy with a form of NdScSb, in space group I4/mmm.", "Spin–orbit coupling takes the ground state's density of states at the Fermi level from 0.51 to 0.79 per eV per atom. So large a change may come from a sharp peak, and is then unreliable."]}, "run_times": {"this_property": ["Our DFT code, r²SCAN+rVV10 single point with Bader charges (6 atoms, 512 k-points, spin-polarised): 72 s on 4 vCPUs (Intel Xeon)."]}}